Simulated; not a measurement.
{"material": "amorphous Ge₂Sc₂O₇ on 4H-SiC", "family": "amorphous insulators on GaN and silicon carbide", "design": {"channel": "4H-SiC", "host": "Ge", "guest": "Sc", "share": 0.5, "nitrogen": 0}, "what": "one periodic stack of amorphous Ge₂Sc₂O₇ and 4H-SiC(0001), with two interfaces", "formula": "Sc18C120Ge18H24O75Si120", "method": "Quenched from the melt with the learned potential PET-MAD, and partly relaxed in r²SCAN with the channel's inner planes held. The barriers use this stack's line-up, HSE06 edges for the channel, and dielectric-dependent PBE0 edges for the vibrating glass. The channel is two mirrored halves, whose backs are capped with hydrogen and face each other across a gap.", "check_against_measurements": {"summary": "Barriers for holes were compared with 18 photoemission values from three groups, mostly of simple oxides on GaN. A change of insulator within one group's values was 0.63 eV off, against 1.03 eV for predicting no change, but among the metal oxides alone it was hardly better than predicting no change. Barriers for electrons failed the same check (1.6 eV off, no better than no change), and oxynitrides, the interface's own dipole and the other properties are unchecked.", "properties": {"barrier for holes": {"bar": "missed, with an error in a change of 0.63 eV, where 0.5 was allowed and predicting no change gives 1.03", "least_change_taken_as_resolved": "0.65 eV"}}, "failed": {"barrier for electrons": "an error in a change of 1.63 eV, against a bar of 0.50 and 1.60 for predicting no change"}}, "known_limit": "Against 12 measured cases on GaN and SiC, ten of this method's conduction edges were within about 0.8 eV, as often high as low. MgO's was about 3 eV too low, and that of an oxide of Al and Ti 1.5 eV too high. So a change in the barrier for electrons between insulators was no better than predicting none.", "caveats": ["By our own rule, a cell is partly crystallised if its cations' strongest Bragg peak is over half a perfect crystal's. Glassy ones have 0.15 to 0.4 of it, and some lie between.", "The hybrid's gaps of these glasses can miss those of real films by about 2 eV either way. Silica's is 9.9 eV against a measured 8.9 (Afanas'ev and Stesmans, 2000), and MgO's barriers on GaN are 2.3 eV for holes and 0.1 for electrons, against a measured 1.2 and 2.8 (Supardan and colleagues, 2019)."], "quench_ps": 14.4, "partly_crystallised": false, "strongest_bragg_peak_of_the_cations": 0.245, "barriers_ev": {"electrons": 0.078, "holes": 2.777}, "r2scan_gap_at_one_k_point_ev": 2.301, "largest_force_left_ev_angstrom": 0.046, "structure_from_learned_potential": {"lattice_angstrom": [[9.228, 5.328, 0.0], [-9.228, 5.328, 0.0], [0.0, 0.0, 44.945]], "sites_fractional": [["Si", 0.0011, 0.5024, 0.6086], ["Si", 0.166, 0.8333, 0.6088], ["Si", 0.9988, 0.0009, 0.6087], ["Si", 0.1661, 0.3344, 0.6102], ["Si", 0.3325, 0.6651, 0.6102], ["Si", 0.332, 0.1663, 0.6108], ["Si", 0.5019, 0.5005, 0.6125], ["Si", 0.6635, 0.8356, 0.608], ["Si", 0.4941, 0.9997, 0.6099], ["Si", 0.6695, 0.3347, 0.6102], ["Si", 0.835, 0.6732, 0.6092], ["Si", 0.8322, 0.1694, 0.609], ["C", 0.1668, 0.6672, 0.5954], ["C", 0.3308, 0.0004, 0.5953], ["C", 0.1655, 0.1675, 0.5964], ["C", 0.3349, 0.499, 0.5965], ["C", 0.4973, 0.8342, 0.5958], ["C", 0.5009, 0.334, 0.5973], ["C", 0.666, 0.6683, 0.5963], ["C", 0.8328, 0.0024, 0.5954], ["C", 0.6644, 0.1658, 0.5958], ["C", 0.8344, 0.5047, 0.596], ["C", 0.0006, 0.8362, 0.5951], ["C", 0.9996, 0.3349, 0.5955], ["Si", 0.1668, 0.6666, 0.5536], ["Si", 0.333, 0.0003, 0.5537], ["Si", 0.1666, 0.1669, 0.554], ["Si", 0.3339, 0.4996, 0.5543], ["Si", 0.4992, 0.8334, 0.5537], ["Si", 0.5, 0.3335, 0.5546], ["Si", 0.666, 0.6663, 0.5539], ["Si", 0.8333, 0.0007, 0.5533], ["Si", 0.6659, 0.1664, 0.5538], ["Si", 0.8333, 0.501, 0.5537], ["Si", 0.0002, 0.8339, 0.5533], ["Si", 0.0001, 0.3337, 0.5536], ["C", 0.1667, 0.5, 0.5398], ["C", 0.3333, 0.8333, 0.5398], ["C", 0.1667, 1.0, 0.5398], ["C", 0.3333, 0.3333, 0.5398], ["C", 0.5, 0.6667, 0.5398], ["C", 0.5, 0.1667, 0.5398], ["C", 0.6667, 0.5, 0.5398], ["C", 0.8333, 0.8333, 0.5398], ["C", 0.6667, 1.0, 0.5398], ["C", 0.8333, 0.3333, 0.5398], ["C", 0.0, 0.6667, 0.5398], ["C", 0.0, 0.1667, 0.5398], ["Si", 0.1667, 0.5, 0.4977], ["Si", 0.3333, 0.8333, 0.4977], ["Si", 0.1667, 1.0, 0.4977], ["Si", 0.3333, 0.3333, 0.4977], ["Si", 0.5, 0.6667, 0.4977], ["Si", 0.5, 0.1667, 0.4977], ["Si", 0.6667, 0.5, 0.4977], ["Si", 0.8333, 0.8333, 0.4977], ["Si", 0.6667, 1.0, 0.4977], ["Si", 0.8333, 0.3333, 0.4977], ["Si", 0.0, 0.6667, 0.4977], ["Si", 0.0, 0.1667, 0.4977], ["C", 0.1667, 0.6667, 0.4837], ["C", 0.3333, 0.0, 0.4837], ["C", 0.1667, 0.1667, 0.4837], ["C", 0.3333, 0.5, 0.4837], ["C", 0.5, 0.8333, 0.4837], ["C", 0.5, 0.3333, 0.4837], ["C", 0.6667, 0.6667, 0.4837], ["C", 0.8333, 0.0, 0.4837], ["C", 0.6667, 0.1667, 0.4837], ["C", 0.8333, 0.5, 0.4837], ["C", 0.0, 0.8333, 0.4837], ["C", 0.0, 0.3333, 0.4837], ["Si", 0.1667, 0.6667, 0.4417], ["Si", 0.3333, 0.0, 0.4417], ["Si", 0.1667, 0.1667, 0.4417], ["Si", 0.3333, 0.5, 0.4417], ["Si", 0.5, 0.8333, 0.4417], ["Si", 0.5, 0.3333, 0.4417], ["Si", 0.6667, 0.6667, 0.4417], ["Si", 0.8333, 0.0, 0.4417], ["Si", 0.6667, 0.1667, 0.4417], ["Si", 0.8333, 0.5, 0.4417], ["Si", 0.0, 0.8333, 0.4417], ["Si", 0.0, 0.3333, 0.4417], ["C", 1.0, 0.5, 0.4278], ["C", 0.1667, 0.8333, 0.4278], ["C", 0.0, 0.0, 0.4278], ["C", 0.1667, 0.3333, 0.4278], ["C", 0.3333, 0.6667, 0.4278], ["C", 0.3333, 0.1667, 0.4278], ["C", 0.5, 0.5, 0.4278], ["C", 0.6667, 0.8333, 0.4278], ["C", 0.5, 1.0, 0.4278], ["C", 0.6667, 0.3333, 0.4278], ["C", 0.8333, 0.6667, 0.4278], ["C", 0.8333, 0.1667, 0.4278], ["Si", 1.0, 0.5, 0.3856], ["Si", 0.1667, 0.8333, 0.3856], ["Si", 0.0, 0.0, 0.3856], ["Si", 0.1667, 0.3333, 0.3856], ["Si", 0.3333, 0.6667, 0.3856], ["Si", 0.3333, 0.1667, 0.3856], ["Si", 0.5, 0.5, 0.3856], ["Si", 0.6667, 0.8333, 0.3856], ["Si", 0.5, 1.0, 0.3856], ["Si", 0.6667, 0.3333, 0.3856], ["Si", 0.8333, 0.6667, 0.3856], ["Si", 0.8333, 0.1667, 0.3856], ["C", 0.1667, 0.6667, 0.3716], ["C", 0.3333, 0.0, 0.3716], ["C", 0.1667, 0.1667, 0.3716], ["C", 0.3333, 0.5, 0.3716], ["C", 0.5, 0.8333, 0.3716], ["C", 0.5, 0.3333, 0.3716], ["C", 0.6667, 0.6667, 0.3716], ["C", 0.8333, 0.0, 0.3716], ["C", 0.6667, 0.1667, 0.3716], ["C", 0.8333, 0.5, 0.3716], ["C", 0.0, 0.8333, 0.3716], ["C", 0.0, 0.3333, 0.3716], ["H", 0.1667, 0.6667, 0.3478], ["H", 0.3333, 0.0, 0.3478], ["H", 0.1667, 0.1667, 0.3478], ["H", 0.3333, 0.5, 0.3478], ["H", 0.5, 0.8333, 0.3478], ["H", 0.5, 0.3333, 0.3478], ["H", 0.6667, 0.6667, 0.3478], ["H", 0.8333, 0.0, 0.3478], ["H", 0.6667, 0.1667, 0.3478], ["H", 0.8333, 0.5, 0.3478], ["H", 0.0, 0.8333, 0.3478], ["H", 0.0, 0.3333, 0.3478], ["Si", 0.9996, 0.4958, 0.9995], ["Si", 0.1727, 0.8359, 0.9997], ["Si", 0.0033, 0.002, 0.0011], ["Si", 0.1653, 0.3264, 0.0003], ["Si", 0.3292, 0.6602, 0.999], ["Si", 0.3383, 0.1708, 0.0009], ["Si", 0.4986, 0.5015, 0.9997], ["Si", 0.6634, 0.8335, 0.9992], ["Si", 0.4969, 0.997, 0.9997], ["Si", 0.6646, 0.34, 0.9974], ["Si", 0.8367, 0.6693, 0.9997], ["Si", 0.8303, 0.1677, 0.0003], ["C", 0.1659, 0.6666, 0.0134], ["C", 0.3344, 0.0013, 0.0142], ["C", 0.1687, 0.1653, 0.0148], ["C", 0.3301, 0.4962, 0.014], ["C", 0.4968, 0.8301, 0.0136], ["C", 0.5008, 0.3366, 0.0144], ["C", 0.6684, 0.6691, 0.0134], ["C", 0.8328, 0.0, 0.0132], ["C", 0.6632, 0.1685, 0.0126], ["C", 0.8343, 0.5009, 0.0131], ["C", 0.0039, 0.8348, 0.0134], ["C", 0.9997, 0.3301, 0.0143], ["Si", 0.1665, 0.6667, 0.0556], ["Si", 0.3336, 0.0001, 0.0561], ["Si", 0.1672, 0.1669, 0.0564], ["Si", 0.3326, 0.4992, 0.0558], ["Si", 0.4993, 0.8324, 0.0557], ["Si", 0.5005, 0.3341, 0.0559], ["Si", 0.6669, 0.6671, 0.0556], ["Si", 0.833, 0.9998, 0.0557], ["Si", 0.6658, 0.1675, 0.0553], ["Si", 0.8331, 0.4998, 0.0554], ["Si", 0.0008, 0.8333, 0.0559], ["Si", 0.0, 0.3329, 0.056], ["C", 0.1667, 0.5, 0.0699], ["C", 0.3333, 0.8333, 0.0699], ["C", 0.1667, 1.0, 0.0699], ["C", 0.3333, 0.3333, 0.0699], ["C", 0.5, 0.6667, 0.0699], ["C", 0.5, 0.1667, 0.0699], ["C", 0.6667, 0.5, 0.0699], ["C", 0.8333, 0.8333, 0.0699], ["C", 0.6667, 1.0, 0.0699], ["C", 0.8333, 0.3333, 0.0699], ["C", 0.0, 0.6667, 0.0699], ["C", 0.0, 0.1667, 0.0699], ["Si", 0.1667, 0.5, 0.112], ["Si", 0.3333, 0.8333, 0.112], ["Si", 0.1667, 1.0, 0.112], ["Si", 0.3333, 0.3333, 0.112], ["Si", 0.5, 0.6667, 0.112], ["Si", 0.5, 0.1667, 0.112], ["Si", 0.6667, 0.5, 0.112], ["Si", 0.8333, 0.8333, 0.112], ["Si", 0.6667, 1.0, 0.112], ["Si", 0.8333, 0.3333, 0.112], ["Si", 0.0, 0.6667, 0.112], ["Si", 0.0, 0.1667, 0.112], ["C", 0.1667, 0.6667, 0.1261], ["C", 0.3333, 0.0, 0.1261], ["C", 0.1667, 0.1667, 0.1261], ["C", 0.3333, 0.5, 0.1261], ["C", 0.5, 0.8333, 0.1261], ["C", 0.5, 0.3333, 0.1261], ["C", 0.6667, 0.6667, 0.1261], ["C", 0.8333, 0.0, 0.1261], ["C", 0.6667, 0.1667, 0.1261], ["C", 0.8333, 0.5, 0.1261], ["C", 0.0, 0.8333, 0.1261], ["C", 0.0, 0.3333, 0.1261], ["Si", 0.1667, 0.6667, 0.1681], ["Si", 0.3333, 0.0, 0.1681], ["Si", 0.1667, 0.1667, 0.1681], ["Si", 0.3333, 0.5, 0.1681], ["Si", 0.5, 0.8333, 0.1681], ["Si", 0.5, 0.3333, 0.1681], ["Si", 0.6667, 0.6667, 0.1681], ["Si", 0.8333, 0.0, 0.1681], ["Si", 0.6667, 0.1667, 0.1681], ["Si", 0.8333, 0.5, 0.1681], ["Si", 0.0, 0.8333, 0.1681], ["Si", 0.0, 0.3333, 0.1681], ["C", 1.0, 0.5, 0.1819], ["C", 0.1667, 0.8333, 0.1819], ["C", 0.0, 0.0, 0.1819], ["C", 0.1667, 0.3333, 0.1819], ["C", 0.3333, 0.6667, 0.1819], ["C", 0.3333, 0.1667, 0.1819], ["C", 0.5, 0.5, 0.1819], ["C", 0.6667, 0.8333, 0.1819], ["C", 0.5, 1.0, 0.1819], ["C", 0.6667, 0.3333, 0.1819], ["C", 0.8333, 0.6667, 0.1819], ["C", 0.8333, 0.1667, 0.1819], ["Si", 1.0, 0.5, 0.2241], ["Si", 0.1667, 0.8333, 0.2241], ["Si", 0.0, 0.0, 0.2241], ["Si", 0.1667, 0.3333, 0.2241], ["Si", 0.3333, 0.6667, 0.2241], ["Si", 0.3333, 0.1667, 0.2241], ["Si", 0.5, 0.5, 0.2241], ["Si", 0.6667, 0.8333, 0.2241], ["Si", 0.5, 1.0, 0.2241], ["Si", 0.6667, 0.3333, 0.2241], ["Si", 0.8333, 0.6667, 0.2241], ["Si", 0.8333, 0.1667, 0.2241], ["C", 0.1667, 0.6667, 0.2381], ["C", 0.3333, 0.0, 0.2381], ["C", 0.1667, 0.1667, 0.2381], ["C", 0.3333, 0.5, 0.2381], ["C", 0.5, 0.8333, 0.2381], ["C", 0.5, 0.3333, 0.2381], ["C", 0.6667, 0.6667, 0.2381], ["C", 0.8333, 0.0, 0.2381], ["C", 0.6667, 0.1667, 0.2381], ["C", 0.8333, 0.5, 0.2381], ["C", 0.0, 0.8333, 0.2381], ["C", 0.0, 0.3333, 0.2381], ["H", 0.1667, 0.6667, 0.2619], ["H", 0.3333, 0.0, 0.2619], ["H", 0.1667, 0.1667, 0.2619], ["H", 0.3333, 0.5, 0.2619], ["H", 0.5, 0.8333, 0.2619], ["H", 0.5, 0.3333, 0.2619], ["H", 0.6667, 0.6667, 0.2619], ["H", 0.8333, 0.0, 0.2619], ["H", 0.6667, 0.1667, 0.2619], ["H", 0.8333, 0.5, 0.2619], ["H", 0.0, 0.8333, 0.2619], ["H", 0.0, 0.3333, 0.2619], ["O", 0.1135, 0.2006, 0.8602], ["O", 0.6536, 0.1105, 0.7493], ["Ge", 0.5526, 0.8458, 0.8292], ["Ge", 0.17, 0.7556, 0.7289], ["O", 0.2015, 0.8624, 0.9049], ["Ge", 0.9138, 0.5001, 0.8981], ["O", 0.1591, 0.3051, 0.9632], ["Sc", 0.2955, 0.9962, 0.6727], ["O", 0.29, 0.0257, 0.8445], ["O", 0.2487, 0.5059, 0.8839], ["O", 0.5463, 0.845, 0.7071], ["Sc", 0.6159, 0.0053, 0.6785], ["O", 0.8543, 0.4848, 0.6945], ["O", 0.9989, 0.501, 0.646], ["O", 0.9631, 0.0935, 0.7987], ["O", 0.8187, 0.1617, 0.9642], ["O", 0.9805, 0.9933, 0.6464], ["O", 0.8382, 0.7195, 0.7791], ["O", 0.0891, 0.5866, 0.9123], ["Sc", 0.8347, 0.3274, 0.7295], ["O", 0.3232, 0.8397, 0.7518], ["O", 0.4222, 0.8153, 0.9162], ["O", 0.0054, 0.4768, 0.964], ["O", 0.325, 0.6554, 0.6457], ["O", 0.3588, 0.4102, 0.8323], ["Ge", 0.8159, 0.8461, 0.6641], ["O", 0.7407, 0.7232, 0.6946], ["Ge", 0.6874, 0.8282, 0.7213], ["Ge", 0.9393, 0.4007, 0.8285], ["Sc", 0.266, 0.7105, 0.8831], ["O", 0.5001, 0.51, 0.9639], ["O", 0.7959, 0.3206, 0.909], ["O", 0.8502, 0.7026, 0.6464], ["Ge", 0.8732, 0.578, 0.7736], ["O", 0.7095, 0.8922, 0.8504], ["O", 0.5931, 0.6453, 0.7387], ["O", 0.736, 0.4197, 0.7557], ["Sc", 0.2047, 0.5112, 0.6754], ["Sc", 0.1616, 0.0257, 0.8754], ["O", 0.4426, 0.0966, 0.9156], ["O", 0.4388, 0.0279, 0.7045], ["O", 0.3394, 0.1707, 0.9646], ["Sc", 0.435, 0.0813, 0.8157], ["O", 0.0034, 0.2356, 0.9175], ["Ge", 0.2164, 0.3883, 0.855], ["Ge", 0.8212, 0.1879, 0.9264], ["O", 0.5304, 0.389, 0.9091], ["O", 0.5174, 0.5063, 0.6486], ["Ge", 0.4192, 0.2373, 0.9293], ["Sc", 0.0118, 0.806, 0.9333], ["Ge", 0.4651, 0.0186, 0.7425], ["Sc", 0.9195, 0.0587, 0.8414], ["Sc", 0.7759, 0.7533, 0.8728], ["O", 0.9947, 0.3405, 0.6927], ["Sc", 0.7736, 0.0909, 0.7823], ["Sc", 0.5482, 0.5185, 0.6918], ["Ge", 0.5382, 0.455, 0.8264], ["O", 0.117, 0.4137, 0.8232], ["Sc", 0.1029, 0.2856, 0.7843], ["O", 0.1576, 0.8266, 0.6454], ["Ge", 0.0808, 0.1342, 0.9345], ["O", 0.3113, 0.6373, 0.9632], ["O", 0.4159, 0.113, 0.7686], ["O", 0.1684, 0.6481, 0.6991], ["O", 0.022, 0.6273, 0.75], ["O", 0.9204, 0.5209, 0.8056], ["O", 0.5721, 0.9954, 0.8083], ["O", 0.6452, 0.724, 0.9092], ["O", 0.8484, 0.6823, 0.963], ["O", 0.4832, 0.9806, 0.9635], ["O", 0.7212, 0.2054, 0.6947], ["Ge", 0.6032, 0.8453, 0.9265], ["O", 0.5547, 0.7298, 0.8019], ["O", 0.6938, 0.3401, 0.646], ["O", 0.7078, 0.0194, 0.9104], ["O", 0.3908, 0.7749, 0.8481], ["O", 0.8338, 0.1774, 0.6462], ["O", 0.6577, 0.8405, 0.9628], ["O", 0.0177, 0.0033, 0.9643], ["O", 0.1182, 0.854, 0.7043], ["O", 0.3382, 0.4718, 0.7014], ["O", 0.9651, 0.907, 0.8545], ["O", 0.8278, 0.2156, 0.8257], ["O", 0.2759, 0.312, 0.7603], ["O", 0.9667, 0.4995, 0.8611], ["Ge", 0.2913, 0.3095, 0.7214], ["Sc", 0.6575, 0.5377, 0.9375], ["O", 0.6697, 0.8478, 0.6451], ["O", 0.9407, 0.2789, 0.7619], ["O", 0.477, 0.9939, 0.6463], ["O", 0.2429, 0.1923, 0.9131], ["O", 0.8245, 0.9811, 0.6928], ["Sc", 0.0042, 0.6717, 0.6758], ["Ge", 0.8378, 0.3437, 0.6684], ["Ge", 0.3506, 0.9275, 0.9343], ["O", 0.8551, 0.628, 0.904], ["O", 0.6563, 0.3634, 0.9619], ["O", 0.4718, 0.3363, 0.719], ["O", 0.6695, 0.5802, 0.8486], ["O", 0.155, 0.1634, 0.7034], ["Ge", 0.6618, 0.7033, 0.7756], ["O", 0.7454, 0.898, 0.7582], ["O", 0.5676, 0.5121, 0.7882], ["O", 0.5381, 0.2964, 0.815], ["Sc", 0.517, 0.3326, 0.7643], ["Sc", 0.0111, 0.1721, 0.6768], ["Sc", 0.1598, 0.4793, 0.9396], ["O", 0.1534, 0.3293, 0.6466], ["O", 0.9989, 0.9626, 0.9114], ["O", 0.3212, 0.1527, 0.6466], ["O", 0.1879, 0.8489, 0.9618]]}, "structure_after_r2scan": {"lattice_angstrom": [[9.228, 5.328, 0.0], [-9.228, 5.328, 0.0], [0.0, 0.0, 44.945]], "sites_fractional": [["Si", 0.0009, 0.501, 0.6087], ["Si", 0.1657, 0.832, 0.609], ["Si", 0.9985, 0.9996, 0.6085], ["Si", 0.1659, 0.3329, 0.6101], ["Si", 0.3322, 0.664, 0.6104], ["Si", 0.3318, 0.1651, 0.611], ["Si", 0.5018, 0.4996, 0.6123], ["Si", 0.6634, 0.8344, 0.6081], ["Si", 0.4945, 0.9988, 0.6098], ["Si", 0.6695, 0.3337, 0.6104], ["Si", 0.8349, 0.6717, 0.6091], ["Si", 0.8321, 0.1679, 0.6091], ["C", 0.1668, 0.6662, 0.5956], ["C", 0.3308, 0.9995, 0.5955], ["C", 0.1656, 0.1664, 0.5964], ["C", 0.3346, 0.4982, 0.5966], ["C", 0.4973, 0.8331, 0.596], ["C", 0.5008, 0.3329, 0.5975], ["C", 0.666, 0.6674, 0.5963], ["C", 0.8325, 0.0011, 0.5954], ["C", 0.6645, 0.1652, 0.5959], ["C", 0.8342, 0.5034, 0.5962], ["C", 0.0007, 0.835, 0.5951], ["C", 0.9994, 0.3338, 0.5956], ["Si", 0.1668, 0.6664, 0.5537], ["Si", 0.3329, 1.0, 0.5537], ["Si", 0.1667, 0.1666, 0.554], ["Si", 0.3338, 0.4993, 0.5544], ["Si", 0.4992, 0.8331, 0.5538], ["Si", 0.5, 0.3331, 0.5546], ["Si", 0.6661, 0.6661, 0.5539], ["Si", 0.8332, 0.0005, 0.5534], ["Si", 0.6659, 0.1661, 0.5539], ["Si", 0.8334, 0.5008, 0.5538], ["Si", 0.0003, 0.8337, 0.5533], ["Si", 0.0, 0.3335, 0.5536], ["C", 0.1667, 0.5, 0.5398], ["C", 0.3333, 0.8333, 0.5398], ["C", 0.1667, 1.0, 0.5398], ["C", 0.3333, 0.3333, 0.5398], ["C", 0.5, 0.6667, 0.5398], ["C", 0.5, 0.1667, 0.5398], ["C", 0.6667, 0.5, 0.5398], ["C", 0.8333, 0.8333, 0.5398], ["C", 0.6667, 1.0, 0.5398], ["C", 0.8333, 0.3333, 0.5398], ["C", 0.0, 0.6667, 0.5398], ["C", 0.0, 0.1667, 0.5398], ["Si", 0.1667, 0.5, 0.4977], ["Si", 0.3333, 0.8333, 0.4977], ["Si", 0.1667, 1.0, 0.4977], ["Si", 0.3333, 0.3333, 0.4977], ["Si", 0.5, 0.6667, 0.4977], ["Si", 0.5, 0.1667, 0.4977], ["Si", 0.6667, 0.5, 0.4977], ["Si", 0.8333, 0.8333, 0.4977], ["Si", 0.6667, 1.0, 0.4977], ["Si", 0.8333, 0.3333, 0.4977], ["Si", 0.0, 0.6667, 0.4977], ["Si", 0.0, 0.1667, 0.4977], ["C", 0.1667, 0.6667, 0.4837], ["C", 0.3333, 0.0, 0.4837], ["C", 0.1667, 0.1667, 0.4837], ["C", 0.3333, 0.5, 0.4837], ["C", 0.5, 0.8333, 0.4837], ["C", 0.5, 0.3333, 0.4837], ["C", 0.6667, 0.6667, 0.4837], ["C", 0.8333, 0.0, 0.4837], ["C", 0.6667, 0.1667, 0.4837], ["C", 0.8333, 0.5, 0.4837], ["C", 0.0, 0.8333, 0.4837], ["C", 0.0, 0.3333, 0.4837], ["Si", 0.1667, 0.6667, 0.4417], ["Si", 0.3333, 0.0, 0.4417], ["Si", 0.1667, 0.1667, 0.4417], ["Si", 0.3333, 0.5, 0.4417], ["Si", 0.5, 0.8333, 0.4417], ["Si", 0.5, 0.3333, 0.4417], ["Si", 0.6667, 0.6667, 0.4417], ["Si", 0.8333, 0.0, 0.4417], ["Si", 0.6667, 0.1667, 0.4417], ["Si", 0.8333, 0.5, 0.4417], ["Si", 0.0, 0.8333, 0.4417], ["Si", 0.0, 0.3333, 0.4417], ["C", 1.0, 0.5, 0.4278], ["C", 0.1667, 0.8333, 0.4278], ["C", 0.0, 0.0, 0.4278], ["C", 0.1667, 0.3333, 0.4278], ["C", 0.3333, 0.6667, 0.4278], ["C", 0.3333, 0.1667, 0.4278], ["C", 0.5, 0.5, 0.4278], ["C", 0.6667, 0.8333, 0.4278], ["C", 0.5, 1.0, 0.4278], ["C", 0.6667, 0.3333, 0.4278], ["C", 0.8333, 0.6667, 0.4278], ["C", 0.8333, 0.1667, 0.4278], ["Si", 1.0, 0.5, 0.3856], ["Si", 0.1667, 0.8333, 0.3856], ["Si", 0.0, 0.0, 0.3856], ["Si", 0.1667, 0.3333, 0.3856], ["Si", 0.3333, 0.6667, 0.3856], ["Si", 0.3333, 0.1667, 0.3856], ["Si", 0.5, 0.5, 0.3856], ["Si", 0.6667, 0.8333, 0.3856], ["Si", 0.5, 1.0, 0.3856], ["Si", 0.6667, 0.3333, 0.3856], ["Si", 0.8333, 0.6667, 0.3856], ["Si", 0.8333, 0.1667, 0.3856], ["C", 0.1667, 0.6667, 0.3716], ["C", 0.3333, 0.0, 0.3716], ["C", 0.1667, 0.1667, 0.3716], ["C", 0.3333, 0.5, 0.3716], ["C", 0.5, 0.8333, 0.3716], ["C", 0.5, 0.3333, 0.3716], ["C", 0.6667, 0.6667, 0.3716], ["C", 0.8333, 0.0, 0.3716], ["C", 0.6667, 0.1667, 0.3716], ["C", 0.8333, 0.5, 0.3716], ["C", 0.0, 0.8333, 0.3716], ["C", 0.0, 0.3333, 0.3716], ["H", 0.1667, 0.6667, 0.3478], ["H", 0.3333, 0.0, 0.3478], ["H", 0.1667, 0.1667, 0.3478], ["H", 0.3333, 0.5, 0.3478], ["H", 0.5, 0.8333, 0.3478], ["H", 0.5, 0.3333, 0.3478], ["H", 0.6667, 0.6667, 0.3478], ["H", 0.8333, 0.0, 0.3478], ["H", 0.6667, 0.1667, 0.3478], ["H", 0.8333, 0.5, 0.3478], ["H", 0.0, 0.8333, 0.3478], ["H", 0.0, 0.3333, 0.3478], ["Si", 0.9999, 0.496, 0.9998], ["Si", 0.1726, 0.8355, 0.0], ["Si", 0.0032, 0.0017, 0.0012], ["Si", 0.1657, 0.3259, 0.0005], ["Si", 0.3298, 0.6606, 0.9995], ["Si", 0.3385, 0.1701, 0.0011], ["Si", 0.499, 0.5009, 0.9999], ["Si", 0.6637, 0.8331, 0.9994], ["Si", 0.4971, 0.9962, 0.9998], ["Si", 0.6651, 0.3392, 0.9979], ["Si", 0.8367, 0.6689, 1.0], ["Si", 0.8306, 0.1672, 0.0004], ["C", 0.1662, 0.6664, 0.0135], ["C", 0.3349, 0.001, 0.0142], ["C", 0.169, 0.1648, 0.0148], ["C", 0.3307, 0.4961, 0.014], ["C", 0.4975, 0.8301, 0.0137], ["C", 0.501, 0.336, 0.0145], ["C", 0.6685, 0.6688, 0.0134], ["C", 0.8331, 0.9999, 0.0131], ["C", 0.6637, 0.1678, 0.0126], ["C", 0.8348, 0.5006, 0.0133], ["C", 0.0038, 0.8346, 0.0134], ["C", 0.9999, 0.3299, 0.0142], ["Si", 0.1665, 0.6667, 0.0557], ["Si", 0.3336, 0.0, 0.0561], ["Si", 0.1673, 0.1667, 0.0564], ["Si", 0.3326, 0.499, 0.0559], ["Si", 0.4993, 0.8323, 0.0557], ["Si", 0.5004, 0.3339, 0.056], ["Si", 0.6669, 0.667, 0.0556], ["Si", 0.8331, 0.9998, 0.0557], ["Si", 0.6657, 0.1672, 0.0553], ["Si", 0.8333, 0.4998, 0.0555], ["Si", 0.0009, 0.8333, 0.0559], ["Si", 0.0, 0.3327, 0.056], ["C", 0.1667, 0.5, 0.0699], ["C", 0.3333, 0.8333, 0.0699], ["C", 0.1667, 1.0, 0.0699], ["C", 0.3333, 0.3333, 0.0699], ["C", 0.5, 0.6667, 0.0699], ["C", 0.5, 0.1667, 0.0699], ["C", 0.6667, 0.5, 0.0699], ["C", 0.8333, 0.8333, 0.0699], ["C", 0.6667, 1.0, 0.0699], ["C", 0.8333, 0.3333, 0.0699], ["C", 0.0, 0.6667, 0.0699], ["C", 0.0, 0.1667, 0.0699], ["Si", 0.1667, 0.5, 0.112], ["Si", 0.3333, 0.8333, 0.112], ["Si", 0.1667, 1.0, 0.112], ["Si", 0.3333, 0.3333, 0.112], ["Si", 0.5, 0.6667, 0.112], ["Si", 0.5, 0.1667, 0.112], ["Si", 0.6667, 0.5, 0.112], ["Si", 0.8333, 0.8333, 0.112], ["Si", 0.6667, 1.0, 0.112], ["Si", 0.8333, 0.3333, 0.112], ["Si", 0.0, 0.6667, 0.112], ["Si", 0.0, 0.1667, 0.112], ["C", 0.1667, 0.6667, 0.1261], ["C", 0.3333, 0.0, 0.1261], ["C", 0.1667, 0.1667, 0.1261], ["C", 0.3333, 0.5, 0.1261], ["C", 0.5, 0.8333, 0.1261], ["C", 0.5, 0.3333, 0.1261], ["C", 0.6667, 0.6667, 0.1261], ["C", 0.8333, 0.0, 0.1261], ["C", 0.6667, 0.1667, 0.1261], ["C", 0.8333, 0.5, 0.1261], ["C", 0.0, 0.8333, 0.1261], ["C", 0.0, 0.3333, 0.1261], ["Si", 0.1667, 0.6667, 0.1681], ["Si", 0.3333, 0.0, 0.1681], ["Si", 0.1667, 0.1667, 0.1681], ["Si", 0.3333, 0.5, 0.1681], ["Si", 0.5, 0.8333, 0.1681], ["Si", 0.5, 0.3333, 0.1681], ["Si", 0.6667, 0.6667, 0.1681], ["Si", 0.8333, 0.0, 0.1681], ["Si", 0.6667, 0.1667, 0.1681], ["Si", 0.8333, 0.5, 0.1681], ["Si", 0.0, 0.8333, 0.1681], ["Si", 0.0, 0.3333, 0.1681], ["C", 1.0, 0.5, 0.1819], ["C", 0.1667, 0.8333, 0.1819], ["C", 0.0, 0.0, 0.1819], ["C", 0.1667, 0.3333, 0.1819], ["C", 0.3333, 0.6667, 0.1819], ["C", 0.3333, 0.1667, 0.1819], ["C", 0.5, 0.5, 0.1819], ["C", 0.6667, 0.8333, 0.1819], ["C", 0.5, 1.0, 0.1819], ["C", 0.6667, 0.3333, 0.1819], ["C", 0.8333, 0.6667, 0.1819], ["C", 0.8333, 0.1667, 0.1819], ["Si", 1.0, 0.5, 0.2241], ["Si", 0.1667, 0.8333, 0.2241], ["Si", 0.0, 0.0, 0.2241], ["Si", 0.1667, 0.3333, 0.2241], ["Si", 0.3333, 0.6667, 0.2241], ["Si", 0.3333, 0.1667, 0.2241], ["Si", 0.5, 0.5, 0.2241], ["Si", 0.6667, 0.8333, 0.2241], ["Si", 0.5, 1.0, 0.2241], ["Si", 0.6667, 0.3333, 0.2241], ["Si", 0.8333, 0.6667, 0.2241], ["Si", 0.8333, 0.1667, 0.2241], ["C", 0.1667, 0.6667, 0.2381], ["C", 0.3333, 0.0, 0.2381], ["C", 0.1667, 0.1667, 0.2381], ["C", 0.3333, 0.5, 0.2381], ["C", 0.5, 0.8333, 0.2381], ["C", 0.5, 0.3333, 0.2381], ["C", 0.6667, 0.6667, 0.2381], ["C", 0.8333, 0.0, 0.2381], ["C", 0.6667, 0.1667, 0.2381], ["C", 0.8333, 0.5, 0.2381], ["C", 0.0, 0.8333, 0.2381], ["C", 0.0, 0.3333, 0.2381], ["H", 0.1667, 0.6667, 0.2619], ["H", 0.3333, 0.0, 0.2619], ["H", 0.1667, 0.1667, 0.2619], ["H", 0.3333, 0.5, 0.2619], ["H", 0.5, 0.8333, 0.2619], ["H", 0.5, 0.3333, 0.2619], ["H", 0.6667, 0.6667, 0.2619], ["H", 0.8333, 0.0, 0.2619], ["H", 0.6667, 0.1667, 0.2619], ["H", 0.8333, 0.5, 0.2619], ["H", 0.0, 0.8333, 0.2619], ["H", 0.0, 0.3333, 0.2619], ["O", 0.1176, 0.1994, 0.8599], ["O", 0.6578, 0.1057, 0.749], ["Ge", 0.5564, 0.8419, 0.8289], ["Ge", 0.1728, 0.7503, 0.729], ["O", 0.2004, 0.859, 0.905], ["Ge", 0.9175, 0.4991, 0.898], ["O", 0.1595, 0.3049, 0.9632], ["Sc", 0.2982, 0.9943, 0.6725], ["O", 0.2932, 0.0241, 0.8446], ["O", 0.2578, 0.5084, 0.8823], ["O", 0.5492, 0.8447, 0.7075], ["Sc", 0.6171, 0.0024, 0.6781], ["O", 0.8558, 0.4821, 0.6946], ["O", 0.9992, 0.498, 0.6462], ["O", 0.9656, 0.0899, 0.799], ["O", 0.8203, 0.161, 0.9641], ["O", 0.9797, 0.9907, 0.6463], ["O", 0.8409, 0.7144, 0.7784], ["O", 0.0934, 0.582, 0.9116], ["Sc", 0.8374, 0.3206, 0.7295], ["O", 0.3277, 0.8337, 0.7514], ["O", 0.4234, 0.8128, 0.9162], ["O", 0.006, 0.4789, 0.9641], ["O", 0.3254, 0.6546, 0.646], ["O", 0.3585, 0.4038, 0.8304], ["Ge", 0.8162, 0.8431, 0.664], ["O", 0.7398, 0.7188, 0.6944], ["Ge", 0.6889, 0.824, 0.7212], ["Ge", 0.9404, 0.3965, 0.8286], ["Sc", 0.27, 0.7093, 0.8828], ["O", 0.502, 0.5085, 0.964], ["O", 0.7981, 0.3206, 0.9091], ["O", 0.8498, 0.6999, 0.6465], ["Ge", 0.8756, 0.5727, 0.7733], ["O", 0.7125, 0.8877, 0.8502], ["O", 0.5927, 0.6417, 0.7386], ["O", 0.7395, 0.415, 0.7552], ["Sc", 0.2065, 0.5073, 0.6751], ["Sc", 0.1649, 0.022, 0.8761], ["O", 0.4409, 0.093, 0.9159], ["O", 0.4406, 0.0243, 0.7044], ["O", 0.3401, 0.1698, 0.9647], ["Sc", 0.4371, 0.0744, 0.8158], ["O", 0.0032, 0.2339, 0.9174], ["Ge", 0.2206, 0.3867, 0.8541], ["Ge", 0.822, 0.1869, 0.9265], ["O", 0.5314, 0.3862, 0.9095], ["O", 0.517, 0.5054, 0.6485], ["Ge", 0.4191, 0.2346, 0.9295], ["Sc", 0.0111, 0.8071, 0.9339], ["Ge", 0.4691, 0.0128, 0.7422], ["Sc", 0.9229, 0.0549, 0.842], ["Sc", 0.7768, 0.7483, 0.873], ["O", 0.9954, 0.3358, 0.6927], ["Sc", 0.7777, 0.0864, 0.7823], ["Sc", 0.5499, 0.5121, 0.6913], ["Ge", 0.5395, 0.4492, 0.826], ["O", 0.1182, 0.4115, 0.8228], ["Sc", 0.1072, 0.2815, 0.7845], ["O", 0.1578, 0.8249, 0.6456], ["Ge", 0.0813, 0.1339, 0.9346], ["O", 0.3127, 0.6389, 0.9636], ["O", 0.4209, 0.1073, 0.7686], ["O", 0.1676, 0.6409, 0.6995], ["O", 0.0296, 0.6232, 0.7513], ["O", 0.9136, 0.5128, 0.806], ["O", 0.5784, 0.9924, 0.8079], ["O", 0.6483, 0.7249, 0.909], ["O", 0.848, 0.6812, 0.9632], ["O", 0.4826, 0.9777, 0.9635], ["O", 0.7213, 0.202, 0.6946], ["Ge", 0.6045, 0.8442, 0.9268], ["O", 0.5589, 0.7239, 0.8022], ["O", 0.6939, 0.3385, 0.6463], ["O", 0.7075, 0.0185, 0.9106], ["O", 0.3952, 0.7782, 0.8477], ["O", 0.8338, 0.1749, 0.6463], ["O", 0.6594, 0.8393, 0.9629], ["O", 0.0181, 0.0026, 0.9643], ["O", 0.12, 0.8483, 0.7047], ["O", 0.3397, 0.4656, 0.7012], ["O", 0.968, 0.9034, 0.8553], ["O", 0.8314, 0.2111, 0.8265], ["O", 0.2782, 0.3058, 0.7599], ["O", 0.9673, 0.4964, 0.8609], ["Ge", 0.2935, 0.3034, 0.7211], ["Sc", 0.6596, 0.5331, 0.9384], ["O", 0.6698, 0.8452, 0.6452], ["O", 0.9437, 0.2748, 0.7623], ["O", 0.4783, 0.9931, 0.6463], ["O", 0.2435, 0.19, 0.9134], ["O", 0.8268, 0.977, 0.6929], ["Sc", 0.0054, 0.669, 0.6758], ["Ge", 0.8379, 0.3411, 0.6684], ["Ge", 0.3495, 0.9236, 0.9346], ["O", 0.8588, 0.6265, 0.9042], ["O", 0.6581, 0.3621, 0.9623], ["O", 0.4739, 0.3305, 0.7188], ["O", 0.6673, 0.5725, 0.8492], ["O", 0.1558, 0.1586, 0.7031], ["Ge", 0.6643, 0.6981, 0.7753], ["O", 0.7489, 0.8929, 0.7582], ["O", 0.5734, 0.5071, 0.7879], ["O", 0.5363, 0.2892, 0.8146], ["Sc", 0.5198, 0.3264, 0.7642], ["Sc", 0.0123, 0.1685, 0.6764], ["Sc", 0.1614, 0.4801, 0.9407], ["O", 0.154, 0.3265, 0.6466], ["O", 0.9993, 0.9627, 0.9114], ["O", 0.3211, 0.1508, 0.6469], ["O", 0.1865, 0.8471, 0.9619]]}, "definitions": "The barrier for holes is the channel's valence edge less the insulator's, and that for electrons is the insulator's conduction edge less the channel's. By our own rule, the glass's valence edge passes over one filled level for every 20 anions, which in oxides usually puts it 0.2 to 0.7 eV under the highest, and with nitrogen can put it further. Its conduction edge passes over up to as many empty levels that are spread over fewer than ten atoms.", "run_times": ["r²SCAN and HSE06 on the channel's crystal (8 atoms): 8 s on 16 vCPUs (Intel Xeon).", "melt, quench and vibrations of the glass with PET-MAD, 6 runs (110 atoms): 2,510 to 2,590 s each on 4 vCPUs (AMD EPYC).", "r²SCAN relaxation of the glass in the DFT code, 6 runs (110 atoms): 174 to 908 s each on 16 vCPUs (AMD EPYC, Intel Xeon).", "levels of the glass in the DFT code, once with HSE06 and twice with dielectric-dependent PBE0, 6 runs (110 atoms): 329 to 1,428 s each on 16 vCPUs (AMD EPYC).", "melt and quench of the insulator on the channel with PET-MAD, 10 runs (279 atoms): 670 to 2,472 s each on 16 vCPUs (AMD EPYC, Intel Xeon).", "r²SCAN relaxation of the stack in the DFT code, 10 runs (375 atoms): 186 to 394 s each on 16 vCPUs (AMD EPYC, Intel Xeon)."]}